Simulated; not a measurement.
{"property": "core-level binding energies and their shifts (XPS)", "surface": "bare Rh(111)", "species": "CpH (cyclopentadiene), adsorbed whole. 4 of its C are each bonded to 1 Rh of the surface.", "structure_from": "r²SCAN+rVV10 in our DFT code relaxed it, after a search with a learned potential. It's the lowest structure found in which the adsorbate stays whole, and its reactions, which may lead lower, weren't searched for. In that functional it lies at -2.63 eV from the clean slab and the free adsorbate.", "series": ["Core levels after adsorption of CpH on the close-packed faces of bare metals, changing the metal"], "slab": "The slab was cut from the bulk crystal, with 4 atomic layers. The lowest 2 are held at the bulk's places. Here its cell has 64 Rh, 5 C and 6 H in all, on 0.99 nm², which makes 1.01 of the added species per nm².", "definition": "A binding energy is the energy that takes one electron out of that atom's core shell, with the other electrons relaxed and the nuclei held, as in the main line of an X-ray photoelectron spectrum (XPS). It counts from the Fermi level. For a shift from a gas, the clean face's work function is added. A shift is this line less the other, so that a positive one is a higher binding energy. Its initial-state part is the change in the depth of the shell's Kohn–Sham level without a hole, and its final-state part is the rest, which is negative where the hole is better screened. Satellites, multiplets and vibrations are left out.", "method": "Plane-wave PAW DFT in VASP 6.6.1, in r²SCAN, RPBE and PBEsol, all on that one structure, with a cutoff of 450 eV, real-space projectors, Gaussian smearing of 0.15 eV, a Γ-centred 3×3 mesh, and the Coulomb kernel cut off across the vacuum. The PAW files are Rh, C and H. Each energy is the difference of two self-consistent total energies, with and without the hole (ΔSCF). The hole is spherical and has no spin, and the rest of the core is frozen. The runs have no spin. The electron goes to the Fermi level. Our own classical correction, for a charge and its mirror image with the calculated dipole, takes out the repulsion of the hole's periodic images. Charges are Bader's, from critic2, and count the hole's own. They're only a rough guide to a shift, since a hole makes its atom's basin swell, and the border between two atoms of one element moves easily. So a species' gain of Bader electrons overstates what the hole draws from the slab, most of all where its atom is bonded to the surface. A bond here is a distance within about 0.4 Å of the sum of two covalent radii.", "scale": "The calculation gives only differences, so each functional is made to match one measured line of each element, which no shift depends on: C 1s at 290.84 eV in CH4 gas (as given by Wang and Chong, 2025); Rh 3d5/2 at 307.2 eV from the Fermi level in rhodium (as given by the X-Ray Data Booklet).", "known_errors": "Our lab check was on faces of metals, clean and with atoms or small molecules. r²SCAN missed 19 measured shifts of the substrate's own top atoms by 0.07 eV on average, or 20% of their mean size (RPBE by 0.06 eV and PBEsol by 0.06 eV), and by 0.1 at most, and had the right sign in 15 of the 15 of 0.2 eV or more. It missed 34 binding energies by 0.20 eV on average, or 0.05% (RPBE by 0.26 eV and PBEsol by 0.27 eV), and by 0.7 at most. In a change of those from one species or surface to another it missed by 0.29 eV, or 23% of the changes' mean size. That met our own marks. It had no case like this one, with such a species on this sort of substrate, so these values' errors may be larger. On the molecules by which we chose the PAW files, r²SCAN's shifts differed on average from those of all-electron PySCF, whose whole core relaxes, by 0.05 eV for C (1%; 10 molecules; 0.03 eV in the final-state part alone). No all-electron calculation has tested the frozen core of Rh. In tests on Al, Cu or Ru, a line moved by 0.02 eV on average and 0.07 at most with the holes twice as far apart, at the same coverage (6 holes, in PBEsol); by 0.01 eV on average and 0.02 at most with a finer k-mesh (6 holes, in PBEsol); by 0.04 eV on average and 0.14 at most with a cutoff of 600 eV and exact projectors (6 holes, in r²SCAN). At the top of a tall species the holes' distance moved one by 0.11 eV. No thicker slab of a metal was tested. No shift of a surface species from a free molecule was checked against measurements, and such a one also has the error of the face's vacuum level. The lines are for this coverage, and include the field of the species in the other cells. In three PBEsol tests outside metals, a quarter of the coverage moved a line by 0.14 to 0.37 eV, or 14 to 27% of the species' change to the vacuum level. A line also depends on its structure: bonds 0.02 Å shorter moved one molecule's Hf 4f by 0.22 eV.", "substrate": {"about": "Its own lines are of a hole in a supercell of 64 atoms of the bulk crystal, at the slab's calculated lattice. The scales' crystals have lattices of their own, so even a pure metal's line can differ a little from the one that sets its scale.", "binding_energy_eV": {"Rh 3d5/2": {"r²SCAN": 307.22, "RPBE": 307.22, "PBEsol": 307.22}}, "clean_face's_work_function_eV": {"r²SCAN": 5.14, "RPBE": 4.97, "PBEsol": 5.29}, "work_function_with_the_species_in_r²SCAN_eV": 4.34}, "lines": [{"line": "C 1s", "atom": "C1", "which_is": "C in CpH, bonded to H and 2 C, and to Rh of the surface", "atoms_like_it_with_itself": 4, "bond_lengths_ang": {"H": [1.09], "C": [1.46, 1.49], "surface Rh": [2.13]}, "height_over_the_clean_face's_outermost_heavy_atom_ang": 2.1, "binding_energy_eV": {"r²SCAN": 283.7, "RPBE": 283.76, "PBEsol": 283.85}, "shifts": [{"from": "free CpH's C bonded to H and 2 C (the one at 290.32 eV in r²SCAN, 1.35 and 1.46 Å from its heavy neighbours)", "eV": {"r²SCAN": -1.49, "RPBE": -1.52, "PBEsol": -1.27}, "initial-state_part_in_r²SCAN_eV": 1.74, "final-state_part_in_r²SCAN_eV": -3.23}], "in_r²SCAN": {"bader_charge_without_and_with_the_hole_e": [-0.1, -1.12], "species'_gain_of_bader_electrons_with_the_hole": 0.87, "range_of_the_like_atoms'_initial-state_shifts_from_this_one_eV": [-0.22, 0.38], "correction_for_the_hole's_images_already_included_eV": -0.01}}, {"line": "C 1s", "atom": "C2", "which_is": "C in CpH, bonded to 2 H and 2 C", "atoms_like_it_with_itself": 1, "bond_lengths_ang": {"H": [1.1, 1.11], "C": [1.51, 1.53]}, "height_over_the_clean_face's_outermost_heavy_atom_ang": 2.6, "binding_energy_eV": {"r²SCAN": 284.21, "RPBE": 284.23, "PBEsol": 284.21}, "shifts": [{"from": "free CpH's C bonded to 2 H and 2 C", "eV": {"r²SCAN": -1.59, "RPBE": -1.71, "PBEsol": -1.52}, "initial-state_part_in_r²SCAN_eV": 1.22, "final-state_part_in_r²SCAN_eV": -2.81}], "in_r²SCAN": {"bader_charge_without_and_with_the_hole_e": [0.01, -1.07], "species'_gain_of_bader_electrons_with_the_hole": 0.67, "correction_for_the_hole's_images_already_included_eV": -0.03}}, {"line": "Rh 3d5/2", "atom": "Rh3", "which_is": "surface Rh bonded to 9 Rh, and to 2 C of the species", "atoms_like_it_with_itself": 1, "bond_lengths_ang": {"Rh": "2.66 to 2.79", "species C": [2.13, 2.24]}, "height_over_the_clean_face's_outermost_heavy_atom_ang": 0.2, "binding_energy_eV": {"r²SCAN": 307.19, "RPBE": 307.17, "PBEsol": 307.15}, "shifts": [{"from": "the substrate's own line", "eV": {"r²SCAN": -0.03, "RPBE": -0.05, "PBEsol": -0.07}, "initial-state_part_in_r²SCAN_eV": -0.29, "final-state_part_in_r²SCAN_eV": 0.26}], "in_r²SCAN": {"bader_charge_without_and_with_the_hole_e": [0.06, -0.06], "correction_for_the_hole's_images_already_included_eV": 0.0}}, {"line": "Rh 3d5/2", "atom": "Rh4", "which_is": "surface Rh bonded to 9 Rh, and to C of the species", "atoms_like_it_with_itself": 2, "bond_lengths_ang": {"Rh": "2.67 to 2.75", "species C": [2.13]}, "height_over_the_clean_face's_outermost_heavy_atom_ang": 0.1, "binding_energy_eV": {"r²SCAN": 306.92, "RPBE": 306.91, "PBEsol": 306.9}, "shifts": [{"from": "the substrate's own line", "eV": {"r²SCAN": -0.3, "RPBE": -0.31, "PBEsol": -0.32}, "initial-state_part_in_r²SCAN_eV": -0.49, "final-state_part_in_r²SCAN_eV": 0.19}], "in_r²SCAN": {"bader_charge_without_and_with_the_hole_e": [0.04, -0.08], "range_of_the_like_atoms'_initial-state_shifts_from_this_one_eV": [0.0, 0.07], "correction_for_the_hole's_images_already_included_eV": 0.0}}], "agreement_of_the_functionals": {"shifts_whose_sign_they_agree_on": 3, "shifts_whose_sign_they_disagree_on": 0, "other_shifts_within_0.1_eV_of_zero_in_one_or_more": 1, "their_mean_span": "0.13 eV, or 15% of the shifts' mean size"}, "clean_face's_top_atoms'_binding_energies_in_r²SCAN_eV": ["Rh bonded to 9 Rh, 0.0 Å deep: 306.79", "Rh bonded to 12 Rh, 2.2 Å deep: 307.41"], "structure": {"about": "In Å, with z along the outward normal. The atoms with lines are numbered, and the rest of the species and the slab's nearest atoms follow.", "cell_ang": [[10.714, 0.0, 0.0], [-5.357, 9.279, 0.0], [0.0, 0.0, 21.0]], "atoms": ["C1 0.00 0.00 0.00", "C2 -2.04 1.17 0.56", "Rh3 -2.11 -0.52 -1.92", "Rh4 0.63 -0.46 -1.98", "C -1.11 -0.96 0.04", "C -2.35 -0.26 0.18", "C -0.61 1.36 0.06", "H -0.97 -2.01 0.28", "H -3.24 -0.76 0.55", "H -2.77 1.91 0.17", "H -2.07 1.27 1.65", "H -0.02 2.13 0.54", "H 0.93 -0.22 0.52", "Rh -0.71 1.85 -1.98", "Rh -3.42 1.85 -2.07", "Rh -0.73 -2.84 -2.08", "Rh -3.42 -2.83 -2.09", "Rh 3.30 -0.49 -2.08", "Rh 1.98 1.85 -2.09", "Rh -4.78 -0.50 -2.08", "Rh 1.94 0.28 -4.22", "Rh 1.96 -2.81 -2.08", "Rh -0.72 0.28 -4.20", "Rh -3.37 0.27 -4.20", "Rh 0.61 -2.02 -4.22", "Rh -2.05 -2.03 -4.22", "Rh 3.29 -5.11 -2.08", "Rh -4.74 -5.12 -2.08"]}, "run_times": ["the ground state of a slab in VASP, in PBEsol and then RPBE and then r²SCAN (75 atoms): 2,300 s on 16 vCPUs (Intel Xeon).", "a core hole of a slab in VASP, in PBEsol and then RPBE and then r²SCAN, 4 runs (75 atoms): 2,028 to 2,599 s each on 16 vCPUs (AMD EPYC)."]}